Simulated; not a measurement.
{"formula": "AgSn2TeSe2", "space_group": "Cmc2_1", "property": "Mössbauer parameters", "of": {"nucleus": "119Sn"}, "method": {"name": "r²SCAN+rVV10", "program": "dft", "known_error": "In our tests its isomer shifts missed 27 measured ones by 0.12 mm/s on average, and its splittings were typically a quarter off, and too large for tin(II)."}, "notes": ["The parameters are for atoms at rest. Velocities are for the γ ray of 23.87 keV. The splitting has the sign of eQVzz, for the excited level's tabulated quadrupole moment Q of −132 mb (Stone, IAEA, INDC(NDS)-0833, 2021).", "The isomer shift is against CaSnO₃ or SnO₂, from the density at the nucleus by a straight line that is fitted to the measured shifts of 27 sites. How well it ranks similar crystals hasn't been tested.", "Spin–orbit coupling is left out, which can move the gradients at and beside Sn and Te. In our tests it moved some heavy elements' by next to nothing, and Bi's in Bi₂Se₃ by over half."], "values": {"sites": {"Sn": {"isomer_shift_mm_per_s": 2.97, "quadrupole_splitting_mm_per_s": 0.47, "Vzz_1e21_V_per_m2": -5.45, "asymmetry": 0.43, "Vzz_axis": "at 34° to its shortest bond (to Se)"}}}, "structure": {"cell": {"a": 12.301, "b": 6.985, "c": 7.888}, "sites": [["Ag", "4a", 0, 0.2119, 0], ["Sn", "8b", 0.1623, 0.2895, 0.4591], ["Te", "4a", 0, 0.4285, 0.7066], ["Se", "8b", 0.1749, 0.0454, 0.128]], "relaxed_in": "r²SCAN+rVV10", "starting_structure": "a calculated one from the Alexandria database"}, "ground_state": {"method": "r²SCAN+rVV10", "program": "dft", "energy_above_hull_meV_per_atom": 116, "magnetic_order": "none"}, "notes_on_the_results": {"notes": ["By Löwdin's projections, Sn's valence shell holds 1.72 s and 1.96 p electrons, of which the p orbital along the axis of Vzz holds 0.70 electrons, and the two across it 0.63 each on average. These counts move charge from anions to cations, so they compare only between sites with like neighbours, and to about 0.03 electron. In our tests an imbalance of under 0.2 electron followed the gradient poorly. In a few test crystals an s electron was worth about +3.6 mm/s of shift, and a p electron −0.4."]}, "run_times": {"this_property": ["r²SCAN+rVV10 single point with electric field gradients, 2 runs (12 atoms): 24 s (300 k-points) and 39 s (576 k-points) on 16 vCPUs (AMD EPYC).", "r²SCAN+rVV10 single point (12 atoms, 300 k-points): 34 s on 16 vCPUs (AMD EPYC).", "Together these used 26 vCPU-minutes."]}}